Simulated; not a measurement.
{"formula": "Pd2BiAs", "space_group": "P2_1/c", "property": "band gap", "method": {"name": "HSE06, without phonons or spin–orbit coupling, but for the values that name the coupling", "program": "dft", "known_error": "In our tests HSE06 closed several narrow gaps, of up to 0.3 eV, and an optical one of 0.75 eV. A zero can also be false where the real crystal has a lower symmetry."}, "structure": {"cell": {"a": 7.881, "b": 6.928, "c": 5.792, "beta": 90.34}, "sites": [["Pd", "4e", 0.0742, 0.209, 0.0054], ["Pd", "4e", 0.3251, 0.7371, 0.4819], ["Bi", "4e", 0.379, 0.0991, 0.2537], ["As", "4e", 0.1233, 0.5537, 0.2072]], "relaxed_in": "r²SCAN", "starting_structure": "a calculated one from the Alexandria database"}, "values": {"band_gap_eV": 0.0, "band_gap_with_spin_orbit_eV": 0.0}, "ground_state": {"method": "r²SCAN", "program": "dft", "energy_above_hull_meV_per_atom": 25, "band_gap_eV": 0.0, "band_gap_with_spin_orbit_eV": 0.0, "magnetic_order": "none"}, "notes_on_the_results": {"notes": ["When HSE06 is made self-consistent with spin–orbit coupling, there is still no gap."]}, "run_times": {"this_property": ["HSE06 single point with band energies (16 atoms, 54 k-points, bands at 12 k-points): 88 s on 16 vCPUs (Intel Xeon).", "r²SCAN+SOC single point with band energies (16 atoms, 96 k-points, with a search for the band edges over many further k-points): 82 s on 16 vCPUs (Intel Xeon).", "HSE06+SOC single point with band energies (16 atoms, 54 k-points, bands at 3 k-points): 26 min on 8 vCPUs (Intel Xeon).", "Together these used 4.2 vCPU-hours."]}}